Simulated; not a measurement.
{"formula": "Ba3Ti2O7", "space_group": "I4/mmm", "property": "surface energy and band edges", "of": {"face": "(1 0 0)", "termination": "Ba3Ti2O7, with Ba3Ti2O7 at 2.00 Å beneath it as cut"}, "method": {"name": "r²SCAN on a slab, with HSE06 for the band edges that are marked so", "program": "dft", "known_error": "In our tests on ten faces, ionisation energies were on average 0.4 eV off in HSE06 and 0.8 in r²SCAN, and up to 1.1 and 1.7 too low (MgO), and seven faces' affinities 0.3 and 0.4 eV off on average, and up to 0.9 and 1.2; the surface energy is untested."}, "notes": ["The band edges are the crystal's own, and leave out the face's states in the gap.", "The cut breaks 23.4 Ba–O (2.76 to 2.84 Å) and 4.7 Ti–O (2.00 Å) bonds per nm², for the two new faces together.", "The slab is bare and stoichiometric. A learned potential (PET-OMat) chose its cut and starting positions, from which r²SCAN relaxed it, with its middle held. A reconstruction may have been missed.", "The remaining notes are on the crystal's structure and ground state.", "The gap in r²SCAN is typically 20 to 30% too narrow, by our tests."], "structure": {"cell": {"a": 4.005, "c": 21.341}, "sites": [["Ba", "2a", 0, 0, 0], ["Ba", "4e", 0, 0, 0.1833], ["Ti", "4e", 0, 0, 0.405], ["O", "2b", 0, 0, 0.5], ["O", "4e", 0, 0, 0.3142], ["O", "8g", 0, 0.5, 0.0945]], "relaxed_in": "r²SCAN", "starting_structure": "a calculated one from the Alexandria database", "slab": {"atoms": 108, "thickness_A": 18.0, "surface_cell": {"a": 4.0, "b": 21.34, "gamma": 90.0}}}, "values": {"surface_energy_J_per_m2": 1.07, "ionisation_energy_eV": 4.62, "electron_affinity_eV": 2.31, "ionisation_energy_hse06_eV": 5.28, "electron_affinity_hse06_eV": 1.89, "gap_at_face_eV": 1.25, "filled_surface_states_above_valence_top_eV": 1.05, "tensile_surface_stress_averaged_over_directions_N_per_m": 2.0, "outer_atoms_move_out_from_slab_middle_A": {"O": {"least": -0.15, "greatest": 0.01}, "Ti": -0.17, "Ba": -0.07}}, "ground_state": {"method": "r²SCAN", "program": "dft", "energy_above_hull_meV_per_atom": 7, "magnetic_order": "none"}, "run_times": {"this_property": ["The learned potential PET-OMat, first guess at the structure, which DFT may not use (12 atoms): 12 s on 4 vCPUs (AMD EPYC).", "The learned potential PET-OMat, screening and relaxations of candidate slabs, 2 runs (at most 128 atoms): 27 s (1 face) and 3.5 min (14 faces) on 16 vCPUs (AMD EPYC).", "r²SCAN relaxation in a fixed cell, 2 runs (16 k-points, cell with vacuum): 17 s (12 atoms, 5 steps) and 40 s (24 atoms, 4 steps) on 4 vCPUs (AMD EPYC).", "r²SCAN relaxation in a fixed cell, 2 runs (4 k-points, cell with vacuum): 3.3 min (72 atoms, 6 steps) and 7.8 min (108 atoms, 7 steps) on 16 vCPUs.", "r²SCAN single point, 6 runs: from 3 s (12 atoms, 9 k-points, cell with vacuum) to 80 s (72 atoms, 3 k-points, cell with vacuum) on 4 vCPUs (AMD EPYC), summing to 2.0 min.", "r²SCAN single point, 2 runs (5 k-points, cell with vacuum): 30 s (72 atoms) and 46 s (108 atoms) on 16 vCPUs (AMD EPYC).", "r²SCAN single point with band energies, 2 runs (cell with vacuum): 8 s (24 atoms, 25 k-points, bands at 23 k-points) and 4.4 min (108 atoms, 5 k-points, bands at 15 k-points) on 16 vCPUs (AMD EPYC).", "r²SCAN single point with band energies, 2 runs (12 atoms, bands at 1 k-point): 4 s (64 k-points) and 4 s (49 k-points) on 4 vCPUs (AMD EPYC).", "HSE06 single point with band energies (12 atoms, 64 k-points, bands at 2 k-points): 14 min on 16 vCPUs (Intel Xeon).", "HSE06 single point, 2 runs (cell with vacuum): 15 s (12 atoms, 9 k-points) and 19 min (72 atoms, 3 k-points) on 16 vCPUs.", "Together these used 15 vCPU-hours.", "These runs were for 2 cuts of its faces together."]}}